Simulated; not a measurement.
{"formula": "Ba0.246Sr0.754O", "space_group": "Fm-3m", "property": "random alloy", "of": {"alloy": "Ba1-xSrxO", "x": 0.754}, "method": {"name": "r²SCAN on a special quasirandom cell of 130 atoms, at 0 K and without the entropy of mixing; the gap is HSE06's without spin–orbit coupling, self-consistent on one k-point, plus what a dense mesh adds in the end members, and with degenerate band edges averaged", "program": "The DFT code, and icet 4.0 for the arrangement", "known_error": "In our tests on four oxides of alkali or alkaline-earth metals to which it gave over 4 eV, HSE06 was 1.0 to 1.7 eV narrower than the measured band gap."}, "notes": ["The gap with spin–orbit coupling is HSE06's, less the 0.04 eV that the coupling takes from the end members' gaps in r²SCAN, in proportion.", "That figure is of the gap at X, which is 3.32 eV in BaO and 4.89 in SrO.", "The distances are means over each shared site's 6 nearest atoms.", "The formation energy is relative to bcc Ba, fcc Sr (ferromagnetic in r²SCAN, unlike the real metal; the moments lower it by about 8 meV per atom) and O₂ molecules.", "Our list of phases has no other structure of this formula, so none was compared.", "In hindsight, the tests on four oxides probably overstate HSE06's error by about a fifth, since for Li₂O and CaO they set its indirect gap against a measured one that is probably direct. With its direct gaps for those two, HSE06 is about 0.8 to 1.35 eV too narrow."], "caution": "Some of these results are doubtful; see the notes after them.", "structure": {"cell": {"a": 5.26}, "sites": [[{"Ba": 0.246, "Sr": 0.754}, "4a", 0, 0, 0], ["O", "4b", 0.5, 0.5, 0.5]], "relaxed_in": "r²SCAN", "starting_structure": "one between the relaxed BaO and SrO, both begun in the structure of BaO, which is a measured one from the Crystallography Open Database"}, "values": {"band_gap_eV": 4.19, "band_gap_with_spin_orbit_eV": 4.15, "gap_type": null, "bowing_at_this_x_eV": null, "end_members_gaps_in_this_structure_eV": {"BaO": 3.32, "SrO": 4.79}, "mixing_energy_meV_per_atom": 21.1, "interaction_parameter_eV_per_shared_site": 0.227, "formation_energy_eV_per_atom": -2.901, "density_g_per_cm3": 5.29, "volume_Å3_per_atom": 18.19, "volume_above_vegards_law_percent": 0.3, "mean_nearest_neighbour_distances_Å": {"Ba–O": 2.7, "Sr–O": 2.61}}, "ground_state": {"method": "r²SCAN", "program": "dft", "energy_above_hull_meV_per_atom": 21}, "notes_on_the_results": {"notes": ["The valence top has only 31% of its weight at X, unlike an end member's, so the gap counts as neither direct nor indirect. It may be narrower in a larger cell.", "The bowing has no value, since a band edge is unlike the end members'. Taken as they stand, the gaps would give 1.70 eV.", "The structure is the supercell's average, in BaO's symmetry, and the atoms lie up to 0.18 Å from its sites. A learned potential took the relaxation's first steps, and DFT finished it."]}, "run_times": {"this_property": ["The learned potential PET-MAD, first guess at the structure, which DFT may not use, 2 runs (2 atoms): 9 to 14 s each on 4 vCPUs (AMD EPYC).", "r²SCAN single point, 6 runs (2 atoms): from 4 s (6×6×6 k-mesh, spin-polarised) to 7 s (520 k-points) on 4 vCPUs, summing to 29 s.", "r²SCAN relaxation, 2 runs (2 atoms, 4 steps): 4 s (7×7×7 k-mesh) and 5 s (6×6×6 k-mesh) on 4 vCPUs.", "r²SCAN relaxation (130 atoms, 2×2×2 k-mesh, 5 steps): 2.3 min on 16 vCPUs (AMD EPYC).", "r²SCAN single point with band energies, 8 runs (2 atoms): from 4 s (6×6×6 k-mesh, bands at 17 k-points) to 5 s (6×6×6 k-mesh, bands at 68 k-points) on 4 vCPUs, summing to 33 s.", "r²SCAN single point with band energies (130 atoms, 1 k-point, bands at 4 k-points): 37 s on 16 vCPUs (AMD EPYC).", "The learned potential PET-MAD, relaxations of the shaken end members, with the choice of their supercell (130 atoms): 64 s on 4 vCPUs (AMD EPYC).", "HSE06 single point with band energies, 4 runs (2 atoms, bands at 2 k-points): from 4 s (5×5×5 k-mesh) to 8 s (65 k-points) on 16 vCPUs (AMD EPYC), summing to 23 s.", "icet and the learned potential PET-MAD, search for a special quasirandom structure, and its relaxation to start DFT from (130 atoms): 54 s on 4 vCPUs (AMD EPYC).", "r²SCAN+SOC single point with band energies, 2 runs (2 atoms, 65 k-points, bands at 2 k-points): 5 to 6 s each on 4 vCPUs (AMD EPYC).", "HSE06 single point with unfolded bands (130 atoms, 1 k-point, bands at 2 k-points): 25 min on 32 vCPUs (AMD EPYC).", "Together these used 14 vCPU-hours.", "Its runs, timed or not, include those on its pure end members."]}}